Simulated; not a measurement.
{"material": "amorphous Hf₇₅Lu₂₅ oxide", "nominal_atomic_percent": {"Hf": 26.09, "Lu": 8.7, "O": 65.22}, "how_its_cells_were_made": "The learned potential PET-MAD-S 1.6 cooled 6 melts of about 100 atoms (starting temperature 4200 to 4500 K) at 93 to 300 K/ps, with its pressure corrected to DFT's, to 45% of their starting temperature, and then to 300 K in a few ps. VASP, in r²SCAN+rVV10 without spin, then relaxed each glass's atoms and volume at 0 K. Springs kept the hot anions from pairing. So fast a quench leaves more disorder than a real glass has, and the composition may really crystallise or unmix.", "cell": "Number 5 of 6. One cell's values scatter about the glass's.", "atoms_in_the_cell": {"Hf": 26, "Lu": 10, "O": 67}, "structure": {"method": "A learned potential's quench, last relaxed in r²SCAN+rVV10 by our DFT code.", "cubic_cell_side_angstrom": 10.992, "positions_angstrom": {"Hf": [[2.3, 6.2, 7.96], [2.19, 8.66, 2.13], [10.68, 0.73, 3.69], [7.83, 10.37, 4.55], [6.35, 5.67, 9.13], [2.14, 8.72, 9.95], [7.87, 3.78, 6.72], [2.85, 9.91, 5.14], [10.43, 4.51, 4.16], [8.09, 0.28, 0.74], [9.9, 9.15, 9.22], [0.31, 7.63, 5.86], [6.27, 5.33, 3.61], [4.5, 6.97, 5.83], [2.19, 1.01, 8.98], [4.07, 3.66, 8.01], [9.48, 1.79, 8.98], [0.58, 3.17, 0.75], [1.2, 3.11, 6.36], [0.1, 10.83, 6.71], [0.55, 10.81, 0.73], [4.35, 9.88, 7.85], [7.15, 0.06, 7.91], [3.88, 6.32, 0.15], [8.79, 7.19, 3.59], [7.55, 7.67, 6.81]], "Lu": [[8.2, 3.88, 0.18], [7.54, 7.62, 0.66], [2.86, 4.79, 3.02], [0.2, 6.46, 0.74], [3.02, 1.44, 2.29], [7.72, 2.4, 3.28], [5.27, 3.18, 1.03], [4.84, 10.27, 0.18], [9.87, 5.58, 8.82], [4.89, 1.91, 5.11]], "O": [[2.58, 10.51, 1.22], [3.35, 10.43, 9.6], [5.7, 6.98, 10.61], [5.85, 10.03, 9.13], [0.84, 8.64, 0.58], [0.54, 10.05, 2.7], [6.85, 9.76, 0.77], [3.58, 8.39, 0.46], [10.85, 6.58, 4.14], [9.6, 10.94, 5.29], [9.46, 10.9, 8.03], [8.82, 3.63, 8.83], [0.03, 8.92, 7.52], [5.74, 7.15, 7.62], [7.22, 2.0, 1.17], [8.14, 8.53, 8.6], [0.83, 10.27, 9.59], [6.06, 4.03, 7.67], [4.37, 5.78, 4.21], [5.34, 0.58, 7.07], [1.99, 6.63, 10.05], [4.56, 5.21, 1.61], [6.71, 3.51, 5.01], [10.38, 7.37, 9.86], [0.69, 1.51, 2.08], [7.21, 9.7, 6.35], [10.13, 3.84, 6.2], [3.27, 8.61, 3.73], [4.64, 1.15, 1.01], [4.46, 9.07, 6.02], [9.68, 10.18, 0.05], [6.97, 6.76, 2.47], [1.43, 4.15, 4.67], [2.5, 3.42, 1.28], [9.78, 2.61, 3.72], [0.08, 4.54, 2.19], [1.28, 1.52, 10.65], [8.85, 0.41, 2.72], [9.19, 7.87, 5.6], [3.21, 8.12, 8.36], [0.86, 9.54, 5.22], [3.47, 0.51, 4.21], [4.32, 2.99, 3.27], [1.88, 4.15, 8.02], [2.19, 6.59, 1.81], [6.56, 0.84, 4.21], [2.44, 10.76, 7.15], [8.09, 5.91, 10.28], [7.91, 8.95, 3.32], [4.13, 5.26, 9.4], [9.45, 7.17, 1.7], [6.29, 3.99, 10.34], [3.69, 2.2, 9.27], [7.82, 0.84, 9.73], [8.01, 1.84, 7.22], [0.83, 1.31, 5.31], [7.03, 4.12, 2.15], [9.73, 2.11, 0.03], [0.34, 6.27, 7.38], [3.81, 5.43, 6.86], [8.49, 5.22, 4.15], [0.43, 1.65, 7.92], [10.76, 4.62, 10.57], [2.33, 7.32, 6.06], [8.07, 5.77, 7.52], [3.27, 2.65, 6.42], [6.53, 6.83, 5.16]]}}, "density": {"method": "The volume that VASP's r²SCAN+rVV10 gave after the learned potential's quench.", "known_error": "It was 4% from the measured density (root mean square) in 45 oxide glasses and dense films.", "g_per_cm3": 9.33}, "thermal_conductivity": {"method": "Calculated by the harmonic theory of Allen and Feldman, in r²SCAN+rVV10 without spin, by our plane-wave PAW DFT code. That relaxed the cell's atoms again at its volume, to 0.003 eV/Å, and found its force constants by perturbation theory, at 500 eV and Γ. They were interpolated to 4×4×4 wavevectors, with the long-ranged forces of the Born charges. A mode's diffusivity sums its couplings to the others by the heat flux, and we gave that sum's delta function a Gaussian's standard deviation of 1.1 meV, which is four spacings of the lower half of the modes. The modes have Bose–Einstein statistics, and the structure is frozen at every temperature. Anharmonicity, the long free paths of sound waves, any electrons' heat and a film's interfaces are left out.", "known_error": "It usually reads low, and it failed its check on films. For about 55 bulk oxide glasses at room temperature, it gave a median 0.8 of the measured value, and 0.65 to 1.1 for eight in ten. About a quarter of those were measured as diffusivities, which we multiplied by our own heat capacities. For 19 oxide and nitride films the median was 0.8 too, but that range was 0.5 to 1.6, and it predicted the changes between one laboratory's films no better than assuming none. In–Zn and In–Ga–Zn oxides read 0.45 to 0.75, and no oxide of Hf or Zr could be checked. Other temperatures are nearly unchecked, and the cold values can be much lower still, as Si₃N₄'s was at 100 K.", "cautions": ["Some of these results are doubtful; see the notes after them."], "at_300_k_w_per_m_k": 0.766, "along_x_y_and_z_at_300_k_w_per_m_k": [0.768, 0.77, 0.76], "by_temperature_w_per_m_k": {"100 K": 0.397, "150 K": 0.533, "200 K": 0.636, "250 K": 0.712, "300 K": 0.766, "400 K": 0.834, "500 K": 0.871, "600 K": 0.893}, "notes_on_the_results": {"cautions": ["In this cell, some interpolated modes away from Γ are imaginary, and are left out."]}}, "dielectric_response": {"method": "Perturbation theory in r²SCAN+rVV10 by our DFT code, on a shifted 2×2×2 mesh, with the ions' part from the harmonic modes at Γ. One soft mode can dominate that part in a cell.", "known_error": "These weren't themselves checked against measurements. In 356 oxide cells both constants were a median 2% above those of a method in VASP, whose static constant erred by about 25% against measured oxides. That one was 1.6 to 1.8 times too high for five of nine films with much La or Zr, and only 0.4 to 0.6 of the four highest measured constants, those of Nb₂O₅, SrTa₂O₆, LaLuO₃ and a bismuth borate.", "electronic_dielectric_constant": 4.21, "static_dielectric_constant": 26.4, "mean_born_charges_e": {"Hf": 4.9, "Lu": 3.8, "O": -2.47}}, "notes_on_the_results": {"remarks": ["2 of the 6 melts showed Bragg peaks at first, and ended amorphous only when cooled again, faster."]}, "run_times": ["r²SCAN+rVV10 relaxation, perturbation theory with a field and Allen–Feldman sums in our DFT code (103 atoms): 1,096 s on 16 vCPUs (AMD EPYC)."]}